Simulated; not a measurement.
{"formula": "Ta3RhPt2", "space_group": "P4/mmm", "property": "plasma frequency and Fermi velocity", "method": {"name": "r²SCAN", "program": "The DFT code and BoltzTraP2 26.3.1", "known_error": "In our tests on 28 metals, its plasma frequencies missed the measured ones by 13% in the median and were mostly too high, most of all in the magnets Fe and FeSn, at 1.7 and 2.6 times the measured."}, "notes": ["BoltzTraP2 interpolated the bands from 507 irreducible k-points. The sums over the Fermi surface are at 300 K, without spin–orbit coupling. The plasma frequency is Drude's, unscreened. All electrons are taken to have one mean free path λ, which isn't calculated. Correlations that make electrons heavier are left out."], "values": {"plasma_frequency_eV": 6.15, "rms_fermi_velocity_1e5_m_per_s": 6.09, "resistivity_times_mean_free_path_1e-16_ohm_m2": 8.46, "lowest_plasma_frequency_eV": 5.09, "highest_plasma_frequency_eV": 6.61, "resistivity_times_mean_free_path_along_best_axis_1e-16_ohm_m2": 7.21, "resistivity_times_mean_free_path_along_worst_axis_1e-16_ohm_m2": 12.9}, "structure": {"cell": {"a": 2.814, "c": 12.086}, "sites": [["Ta", "1a", 0, 0, 0], ["Ta", "2g", 0, 0, 0.34], ["Rh", "1d", 0.5, 0.5, 0.5], ["Pt", "2h", 0.5, 0.5, 0.1684]], "relaxed_in": "r²SCAN", "starting_structure": "a calculated one from the Alexandria database"}, "ground_state": {"method": "r²SCAN", "program": "dft", "energy_above_hull_meV_per_atom": 25, "magnetic_order": "none"}, "notes_on_the_results": {"notes": ["The plasma frequency is 6.61 eV in the ab plane and 5.09 along c, with a root mean square of 6.15. On their own k-mesh, these sums have 0.62 states per eV and atom at the Fermi level.", "The resistivity times λ is 7.21 × 10⁻¹⁶ Ω m² in the ab plane and 12.9 along c, with a harmonic mean of 8.46."]}, "run_times": {"this_property": ["r²SCAN single point with band energies, 4 runs (6 atoms, 484 k-points): from 9 s (bands at 90 k-points) to 23 s (bands at 320 k-points) on 4 vCPUs (AMD EPYC), summing to 69 s.", "r²SCAN single point with band energies (6 atoms, 484 k-points, bands at 507 k-points): 8 s on 16 vCPUs (AMD EPYC).", "BoltzTraP2, band interpolation and Boltzmann transport, 3 runs (6 atoms, 10 bands): from 12 s (507 irreducible k-points) to 18 s (220 irreducible k-points) on 4 vCPUs (AMD EPYC), summing to 45 s.", "Together these used 9.7 vCPU-minutes."]}}